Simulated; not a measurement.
{"material": "amorphous Si₃₄Ge₈Se₅₈", "family": "selector and phase-change alloys", "design": {"base": "Se", "second": "Si", "second_percent": 34, "third": "Ge", "third_percent": 8, "fourth": null, "fourth_percent": 0}, "nominal_atomic_percent": {"Ge": 8.0, "Se": 58.0, "Si": 34.0}, "method": "One cell of this glass, which learned potentials quenched from the melt and DFT then relaxed. One cell's values scatter about the glass's. The melts were cooled under a load, which was chosen to bring six trial glasses near their measured densities. So fast a quench leaves more disorder than a real glass has, and the composition may really crystallise or unmix. VASP then calculated the cells in r²SCAN+rVV10 at one k-point, without spin. A cell counts as relaxed if no force is over 0.15 eV/Å. A learned potential proposes how the ions follow a strain or a field, and directions in which it slides are pinned. That can leave one cell's modulus a fifth too high. The moduli are Voigt's averages, an upper bound. Neighbours are counted within 0.4 Å of the sum of their covalent radii but not across four-membered rings, and their means are over the atoms. The mean bond length averages each kind of bond's median. The formation energy is from the elements' crystals and molecules, whose runs had their own cutoff and k-meshes, with no correction. The electrons' responses are plain r²SCAN's. The spectrum is of independent electrons on a finer mesh, with the empty bands raised by HSE06's shift. Tauc's line is fitted where α is 100,000 to 400,000 per cm. The index is at 1550 nm, from that spectrum alone. The index leaves out the defects' absorption, below the Tauc gap or under 0.25 eV in r²SCAN. A nearly gapless cell's index can be a fifth from the others'.", "check_against_measurements": {"summary": "Against measurements on chalcogenide films and glasses, this method's mean error, and its root-mean-square error in a change, were: density 3% low and 4% (32 cases, and 1 with no value); Young's modulus 14% low and 20% (32 cases); index 7% high and 11% (18 cases); dielectric constant κ 4% high and 24% (8 cases, and 2 with no value); Tauc gap 22% low and 29% (27 cases). Over amorphous materials of all sorts, they were 1% high and 2% for 50 bond lengths, and 1% high and 13% for 53 coordination numbers. Between like materials the Tauc gap did no better than predicting no change. There were too few cases to judge dielectric constant κ. No formation energy or thermal conductivity was compared.", "properties": {"density": {"bar": "met", "least_change_taken_as_resolved": "10%"}, "Young's modulus": {"bar": "missed, with an error in a change of 20%, against a bar of 13% and 44% for predicting no change", "least_change_taken_as_resolved": "22%"}, "refractive index": {"bar": "missed, with an error in a change of 11%, against a bar of 3.5% and 22% for predicting no change", "least_change_taken_as_resolved": "13%"}, "mean bond length": {"bar": "missed, with an error in a change of 2.7% among films, against a bar of 2% and 22% for predicting no change", "least_change_taken_as_resolved": "4%"}, "mean coordination number": {"bar": "missed, with an error in a change of 13% (15% among films), against a bar of 10% and 69% for predicting no change", "least_change_taken_as_resolved": "17%"}}, "failed": {"Tauc gap, between like materials": "an error in a change of 29%, against a bar of 9% and 24% for predicting no change"}}, "atoms_in_the_cell": {"Ge": 8, "Se": 58, "Si": 34}, "density_g_per_cm3": 3.551, "youngs_modulus_gpa": 21.864, "mean_coordination": 2.78, "mean_bond_length_angstrom": 2.338, "formation_energy_ev_per_atom": -0.284, "bulk_modulus_gpa": 17.533, "shear_modulus_gpa": 8.46, "failures": [], "structure_from_the_learned_potential": {"cubic_cell_side_angstrom": 14.166, "positions_angstrom": {"Ge": [[1.103, 9.275, 12.701], [6.985, 2.624, 7.26], [1.257, 2.704, 10.143], [4.608, 1.254, 9.133], [0.258, 1.13, 2.529], [0.405, 5.433, 4.782], [3.003, 7.593, 7.246], [0.677, 7.834, 8.798]], "Se": [[9.443, 9.662, 1.551], [10.366, 13.183, 12.885], [9.318, 0.41, 9.238], [7.098, 4.33, 5.386], [10.988, 4.08, 5.265], [7.502, 5.508, 13.939], [11.483, 5.71, 12.245], [3.554, 11.227, 12.032], [3.087, 13.596, 2.289], [13.981, 12.781, 13.978], [3.929, 12.422, 6.281], [3.478, 8.776, 5.141], [9.334, 8.608, 11.946], [8.775, 3.879, 8.374], [4.768, 4.009, 1.972], [12.833, 8.379, 1.988], [6.952, 8.653, 3.837], [1.606, 2.971, 3.261], [13.092, 13.562, 10.369], [3.345, 3.608, 8.962], [6.39, 13.682, 3.923], [11.917, 13.689, 6.408], [12.989, 9.7, 11.636], [8.937, 1.228, 5.915], [0.465, 2.459, 6.859], [9.767, 12.702, 3.428], [1.689, 6.465, 2.693], [5.627, 12.8, 0.25], [4.128, 2.06, 5.666], [12.107, 1.163, 2.965], [4.269, 10.134, 8.587], [2.242, 7.914, 10.882], [0.182, 5.48, 9.564], [5.284, 6.752, 7.615], [8.06, 9.097, 8.219], [13.0, 1.866, 13.079], [0.322, 6.387, 13.429], [13.006, 11.475, 3.497], [2.238, 0.242, 9.659], [11.943, 2.968, 9.665], [3.015, 10.054, 1.287], [10.561, 11.292, 9.389], [10.507, 8.752, 5.048], [3.954, 6.424, 13.531], [2.721, 5.374, 5.786], [14.022, 10.894, 8.179], [5.916, 8.337, 11.094], [6.307, 9.204, 0.014], [10.702, 6.62, 8.989], [7.584, 11.754, 11.045], [12.575, 4.591, 1.823], [8.967, 2.865, 12.089], [5.468, 1.19, 11.471], [13.927, 7.739, 5.613], [2.599, 1.27, 13.654], [9.299, 6.061, 2.631], [5.97, 4.747, 10.586], [8.724, 2.297, 2.583]], "Si": [[2.507, 4.406, 1.747], [12.24, 7.604, 4.139], [0.469, 0.815, 0.148], [8.738, 9.949, 10.238], [2.794, 0.207, 5.821], [9.544, 12.939, 10.775], [4.659, 10.765, 14.039], [3.97, 9.419, 10.719], [11.856, 13.363, 4.112], [6.049, 12.009, 2.384], [11.324, 5.526, 3.547], [8.488, 0.368, 3.808], [0.636, 11.953, 4.852], [9.688, 2.576, 9.957], [2.589, 3.31, 6.815], [1.541, 13.872, 3.933], [12.554, 13.853, 12.574], [13.984, 12.832, 6.88], [7.946, 4.906, 11.743], [1.308, 0.39, 7.553], [2.554, 3.134, 12.236], [8.916, 3.226, 4.695], [9.687, 6.489, 11.059], [12.144, 5.226, 10.101], [2.185, 4.985, 13.656], [5.921, 8.527, 8.812], [9.123, 8.233, 3.312], [2.77, 10.926, 4.917], [4.923, 3.317, 12.095], [5.377, 4.668, 14.0], [13.864, 6.428, 1.471], [3.775, 11.503, 2.889], [12.884, 11.312, 10.091], [7.226, 9.995, 1.992]]}}, "structure_relaxed_by_dft": {"cubic_cell_side_angstrom": 14.195, "positions_angstrom": {"Ge": [[0.687, 9.724, 12.939], [6.946, 2.835, 7.317], [1.207, 2.692, 10.195], [4.578, 1.178, 9.183], [0.274, 1.096, 2.51], [0.415, 5.336, 4.78], [3.013, 7.62, 7.366], [0.674, 7.709, 9.069]], "Se": [[9.489, 9.702, 1.545], [10.441, 13.279, 12.83], [9.232, 0.457, 9.256], [7.17, 4.462, 5.378], [11.035, 4.032, 5.245], [7.49, 5.541, 13.951], [11.394, 5.667, 12.448], [3.951, 11.583, 11.863], [3.135, 13.708, 2.256], [14.068, 12.815, 13.857], [3.968, 12.371, 6.142], [3.489, 8.805, 5.016], [9.291, 8.624, 11.982], [8.891, 3.922, 8.337], [4.804, 4.027, 1.942], [12.894, 8.326, 2.023], [6.954, 8.609, 3.736], [1.655, 2.929, 3.239], [13.09, 13.661, 10.248], [3.34, 3.533, 9.014], [6.426, 13.59, 4.062], [12.087, 13.769, 6.385], [12.728, 10.001, 11.77], [8.87, 1.268, 5.991], [0.487, 2.33, 6.928], [9.777, 12.713, 3.565], [1.736, 6.412, 2.726], [5.802, 12.996, 0.322], [4.161, 2.003, 5.679], [12.127, 1.086, 2.887], [4.18, 10.002, 8.515], [1.961, 8.431, 11.125], [0.268, 5.382, 9.966], [5.38, 6.675, 7.617], [8.024, 9.042, 8.311], [13.123, 1.893, 13.087], [0.295, 6.324, 13.475], [13.017, 11.458, 3.518], [2.274, 0.084, 9.697], [11.963, 2.919, 9.796], [3.047, 10.263, 1.003], [10.48, 11.371, 9.297], [10.514, 8.71, 5.034], [3.913, 6.415, 13.492], [2.668, 5.3, 5.889], [13.94, 10.805, 8.157], [5.734, 8.286, 11.136], [6.394, 9.394, 14.103], [10.893, 6.605, 9.147], [7.612, 11.776, 11.113], [12.643, 4.551, 1.857], [8.938, 2.896, 12.101], [5.48, 1.191, 11.534], [13.926, 7.621, 5.677], [2.67, 1.314, 13.695], [9.372, 6.058, 2.562], [5.99, 4.748, 10.569], [8.69, 2.266, 2.643]], "Si": [[2.534, 4.384, 1.727], [12.28, 7.558, 4.168], [0.551, 0.799, 0.12], [8.752, 9.976, 10.257], [2.837, 0.15, 5.816], [9.536, 12.983, 10.754], [4.796, 11.018, 13.914], [3.901, 9.588, 10.751], [11.905, 13.37, 4.113], [6.085, 12.037, 2.409], [11.363, 5.493, 3.536], [8.485, 0.352, 3.898], [0.68, 11.937, 4.782], [9.692, 2.599, 9.986], [2.595, 3.24, 6.85], [1.581, 13.892, 3.916], [12.629, 13.93, 12.477], [14.086, 12.742, 6.862], [7.942, 4.948, 11.756], [1.383, 0.26, 7.59], [2.553, 3.159, 12.246], [8.927, 3.241, 4.731], [9.72, 6.509, 11.132], [12.215, 5.153, 10.352], [2.15, 4.962, 13.682], [5.879, 8.42, 8.871], [9.151, 8.227, 3.27], [2.81, 10.879, 4.747], [4.93, 3.327, 12.094], [5.36, 4.693, 13.987], [13.945, 6.384, 1.483], [3.775, 11.556, 2.739], [12.8, 11.396, 10.041], [7.261, 10.035, 1.952]]}}, "run_times": ["melt and quench on a learned NEP in LAMMPS, and an anneal on PET-MAD-S 1.6, 6 runs (100 atoms): 715 to 956 s each on 4 vCPUs (AMD EPYC, Intel Xeon).", "r²SCAN+rVV10 relaxation in VASP, 6 runs (100 atoms): 262 to 1,156 s each on 16 vCPUs (AMD EPYC, Intel Xeon).", "r²SCAN response to a field in VASP, 4 runs (100 atoms): 815 to 1,867 s each on 16 vCPUs (AMD EPYC, Intel Xeon).", "r²SCAN+rVV10 force constants in VASP, 4 runs (100 atoms): 416 to 834 s each on 16 vCPUs (AMD EPYC, Intel Xeon).", "r²SCAN+rVV10 elastic constants in VASP, 6 runs (100 atoms): 654 to 1,054 s each on 16 vCPUs (AMD EPYC, Intel Xeon).", "HSE06 levels in VASP, 4 runs (100 atoms): 134 to 225 s each on 16 vCPUs (AMD EPYC, Intel Xeon).", "r²SCAN optical spectrum in VASP, 4 runs (100 atoms): 336 to 413 s each on 16 vCPUs (Intel Xeon)."]}